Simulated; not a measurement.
{"formula": "NaCaPuBr6", "space_group": "P-31c", "property": "electric field gradients and quadrupole couplings", "method": {"name": "r²SCAN+U (U = 1 eV on Pu)", "program": "dft", "known_error": "In our tests on 74 crystals, none a known magnet or with a U, 83 quadrupole couplings lay typically 10% from the measured ones, but small ones can be far off, and in four salts with nearly degenerate d orbitals Fe's Mössbauer splittings were mostly 1.6 to 3 times too large."}, "notes": ["The gradients are for atoms at rest. Vzz is the tensor's principal value of largest size. A coupling is the size of eQVzz/h, for the isotope's tabulated quadrupole moment Q (Stone, IAEA, INDC(NDS)-0833, 2021).", "Spin–orbit coupling is left out, which can move the gradients at and beside Pu. In our tests it moved some heavy elements' by next to nothing, and Bi's in Bi₂Se₃ by over half.", "The remaining notes are on the crystal's structure and ground state.", "With spin–orbit coupling a gap in r²SCAN+U is usually too narrow, so it needn't be nearer the real one than the gap without.", "r²SCAN+U can choose the wrong magnetic order, or give one to a crystal that really has none."], "caution": "Some of these results are doubtful; see the notes after them.", "structure": {"cell": {"a": 7.361, "c": 13.029}, "sites": [["Na", "2b", 0, 0, 0], ["Ca", "2c", "1/3", "2/3", 0.25], ["Pu", "2d", "2/3", "1/3", 0.25], ["Br", "12i", 0.0006, 0.3465, 0.6269]], "relaxed_in": "r²SCAN+U (U = 1 eV on Pu)", "starting_structure": "a calculated one from the Alexandria database"}, "values": {"sites": {"Na": {"Vzz_1e21_V_per_m2": 0.037, "asymmetry": 0.96, "isotope": "23Na", "quadrupole_coupling_size_MHz": 0.094, "highest_NQR_line_MHz": 0.054}, "Ca": {"Vzz_1e21_V_per_m2": 0.36, "asymmetry": 0.06, "isotope": "43Ca", "quadrupole_coupling_size_MHz": 0.36, "highest_NQR_line_MHz": 0.077}, "Pu": {"Vzz_1e21_V_per_m2": null}, "Br": {"Vzz_1e21_V_per_m2": -10.5, "asymmetry": 0.48, "isotope": "79Br", "quadrupole_coupling_size_MHz": 78.2, "highest_NQR_line_MHz": 40.6}}}, "ground_state": {"method": "r²SCAN+U", "program": "dft", "energy_above_hull_meV_per_atom": 5, "magnetic_order": "ferromagnetic", "kind_of_order_is_decided_in_this_method": false}, "notes_on_the_results": {"notes": ["In 10²¹ V/m², Vzz comes out as +9.35 (asymmetry 0.19) at Pu. That isn't given as a value, since the f shell may be partly filled, and this calculation can't be relied on for which of its orbitals are filled.", "By Löwdin's projections, Br's p orbital along the axis of Vzz holds 1.87 electrons, and the two across it 1.79 each on average. These counts move charge from anions to cations, so they compare only between sites with like neighbours, and to about 0.03 electron. In our tests an imbalance of under 0.2 electron followed the gradient poorly.", "The gradients are those of the magnetic state, whose order, uneven filling of the orbitals or slight distortion can give a site a gradient or an asymmetry that the structure's symmetry forbids. Where it makes a site's atoms differ, the largest is given. Vzz runs from −10.5 to −9.3 at Br. An NQR line leaves out the hyperfine field of that order, which would split it.", "Where the asymmetry is near 1, Vzz's sign and axis say little.", "The remaining notes are on the crystal's structure and ground state.", "The ground state's moments on plutonium are the spins alone, without the orbital moments that spin–orbit coupling brings. The real moments on plutonium, and their order, may be quite different, or they may vanish.", "The magnetic order is undecided, since the lowest states are too close to rank with confidence. The spins lie 7.3 Å or more apart and hardly couple, so they would be paramagnetic at all but the lowest temperatures.", "An order of the f orbitals strains the crystal by up to 0.4%, which is averaged out in the structure that is given.", "The electrons with a U may settle in several states, and this is the lowest that a search found in this cell."]}, "run_times": {"this_property": ["r²SCAN+U single point with electric field gradients (18 atoms, 60 k-points, spin-polarised): 1.7 min on 16 vCPUs (Intel Xeon).", "r²SCAN+U single point (18 atoms, 60 k-points, spin-polarised): 94 s on 16 vCPUs (Intel Xeon).", "Together these used 53 vCPU-minutes."]}}